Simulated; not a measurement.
{"formula": "Cr2Se3", "space_group": "P-31c", "property": "phonon spectrum", "method": {"name": "harmonic phonons by finite displacements in r²SCAN", "program": "The DFT code for the forces and phonopy 4.13 for the interpolation, with our own scripts for the force constants and sums", "known_error": "In our tests on crystals that r²SCAN makes magnetic metals, the highest optical frequency at Γ, without any longitudinal shift, was typically 4% from the measured one and at worst 19% (12 crystals), but it gave a stable ferromagnet (hcp Co) a large imaginary mode in two programs."}, "notes": ["The force constants are from frozen waves at 4 distinct wavevectors, on a superlattice that is at least 12 Å across.", "The k-mesh stands for a supercell 44 Å across, and not the 48 or more that we aim at in a metal, to keep within our limits on one calculation's memory and time.", "The electrons are smeared by 0.15 eV, which weakens any anomaly that comes from the Fermi surface.", "The sums over the modes are given whether or not the crystal survives to each temperature, and leave out anharmonicity, thermal expansion, the electrons' part and the spins' part.", "The k-points can move a metal's low modes far: in our tests a denser mesh raised one by half in one metal, and made a large imaginary one real in another.", "An instability that the Fermi surface causes between the calculated wavevectors could be missed, as could a weak one to a uniform strain.", "The Debye temperature is that of a Debye spectrum with the same mean frequency, and can lie far from the usual one, which rests on the sound waves.", "The dispersion's lines are in the reciprocal axes of the conventional cell, and run from Γ up to the wave that doubles the primitive cell. A point with * is interpolated, which is least sure for the lowest branches, and can make a real mode imaginary.", "The remaining notes are on the crystal's structure and ground state.", "r²SCAN can give a metal moments that are too large, or that the real one lacks, and can choose the wrong order.", "r²SCAN's large moments on Cr made several metals' volumes over 5% too large in our tests."], "caution": "Some of these results are doubtful; see the notes after them.", "structure": {"cell": {"a": 6.333, "c": 11.788}, "sites": [["Cr", "2b", 0, 0, 0], ["Cr", "2c", "1/3", "2/3", 0.25], ["Cr", "4f", "1/3", "2/3", 0.5131], ["Se", "12i", 0.0155, 0.3415, 0.1191]], "relaxed_in": "r²SCAN", "starting_structure": "a calculated one from the Materials Project"}, "values": {"has_imaginary_modes": false, "highest_frequency_cm-1": 287, "optical_frequencies_at_gamma_cm-1": [57, 57, 81, 112, 113, 115, 115, 120, 120, 121, 122, 122, 124, 126, 126, 132, 132, 152, 153, 153, 156, 156, 164, 169, 169, 169, 173, 173, 176, 180, 180, 188, 200, 204, 204, 208, 219, 224, 224, 225, 227, 241, 241, 244, 246, 246, 250, 250, 255, 255, 256, 256, 258, 258, 273, 276, 287], "frequencies_at_zone_boundary_cm-1": {"A": [38, 38, 38, 38, 54, 54, 117, 117, 118, 118, 118, 118, 118, 118, 124, 124, 124, 124, 142, 142, 142, 142, 164, 164, 165, 165, 165, 165, 172, 172, 175, 175, 175, 175, 193, 193, 214, 214, 214, 214, 216, 216, 231, 231, 245, 245, 245, 245, 252, 252, 252, 252, 257, 257, 257, 257, 258, 258, 284, 284], "L": [67, 67, 83, 83, 87, 87, 96, 96, 107, 107, 109, 109, 112, 112, 120, 120, 133, 133, 139, 139, 145, 145, 150, 150, 156, 156, 156, 156, 171, 171, 176, 176, 181, 181, 189, 189, 216, 216, 218, 218, 222, 222, 231, 231, 236, 236, 241, 241, 242, 242, 252, 252, 266, 266, 266, 266, 271, 271, 282, 282], "M": [68, 73, 78, 80, 86, 90, 93, 101, 101, 105, 107, 110, 111, 112, 122, 129, 133, 133, 140, 140, 142, 143, 143, 151, 153, 153, 158, 161, 171, 172, 176, 179, 180, 180, 188, 196, 210, 210, 217, 222, 224, 225, 228, 232, 236, 236, 241, 241, 242, 243, 255, 256, 258, 259, 264, 270, 273, 275, 278, 284]}, "dispersion_cm-1": {"(ζ, 0, 0)": {"ζ = 0": [0, 0, 0, 57, 57, 81, 112, 113, 115, 115, 120, 120, 121, 122, 122, 124, 126, 126, 132, 132, 152, 153, 153, 156, 156, 164, 169, 169, 169, 173, 173, 176, 180, 180, 187, 200, 204, 204, 208, 219, 225, 225, 225, 227, 241, 241, 244, 246, 246, 250, 250, 255, 255, 256, 256, 258, 258, 273, 276, 287], "ζ = 1/4*": [40, 47, 68, 70, 71, 76, 100, 101, 106, 109, 114, 118, 121, 125, 126, 127, 130, 133, 138, 140, 145, 146, 148, 149, 151, 156, 160, 164, 170, 172, 172, 173, 181, 183, 188, 195, 209, 212, 216, 219, 223, 223, 229, 229, 239, 240, 243, 244, 245, 248, 252, 253, 260, 261, 262, 263, 267, 272, 277, 282], "ζ = 1/2": [68, 73, 78, 80, 86, 90, 93, 101, 101, 105, 107, 110, 111, 112, 122, 129, 133, 133, 140, 140, 142, 143, 143, 151, 153, 153, 158, 161, 171, 172, 176, 179, 180, 180, 188, 196, 210, 210, 217, 222, 224, 225, 228, 232, 236, 236, 241, 241, 242, 243, 255, 256, 258, 259, 264, 270, 273, 275, 278, 284]}, "(ζ, ζ, 0)": {"ζ = 0": [0, 0, 0, 57, 57, 81, 112, 113, 115, 115, 120, 120, 121, 122, 122, 124, 126, 126, 132, 132, 152, 153, 153, 156, 156, 164, 169, 169, 169, 173, 173, 176, 180, 180, 187, 200, 204, 204, 208, 219, 225, 225, 225, 227, 241, 241, 244, 246, 246, 250, 250, 255, 255, 256, 256, 258, 258, 273, 276, 287], "ζ = 1/3*": [83, 83, 84, 84, 85, 92, 92, 92, 93, 101, 101, 109, 116, 118, 118, 122, 129, 129, 130, 140, 140, 150, 150, 150, 154, 160, 160, 166, 169, 171, 171, 181, 181, 188, 189, 189, 208, 216, 216, 221, 221, 226, 228, 232, 237, 237, 240, 240, 240, 241, 246, 246, 260, 260, 272, 273, 273, 278, 283, 283], "ζ = 1/2": [68, 73, 78, 80, 86, 90, 93, 101, 101, 105, 107, 110, 111, 112, 122, 129, 133, 133, 140, 140, 142, 143, 143, 151, 153, 153, 158, 161, 171, 172, 176, 179, 180, 180, 188, 196, 210, 210, 217, 222, 224, 225, 228, 232, 236, 236, 241, 241, 242, 243, 255, 256, 258, 259, 264, 270, 273, 275, 278, 284]}, "(0, 0, ζ)": {"ζ = 0": [0, 0, 0, 57, 57, 81, 112, 113, 115, 115, 120, 120, 121, 122, 122, 124, 126, 126, 132, 132, 152, 153, 153, 156, 156, 164, 169, 169, 169, 173, 173, 176, 180, 180, 187, 200, 204, 204, 208, 219, 225, 225, 225, 227, 241, 241, 244, 246, 246, 250, 250, 255, 255, 256, 256, 258, 258, 273, 276, 287], "ζ = 1/4*": [20, 20, 29, 51, 51, 73, 114, 114, 116, 116, 119, 119, 120, 122, 123, 123, 125, 125, 135, 135, 148, 148, 157, 161, 161, 165, 168, 168, 170, 173, 173, 175, 178, 178, 189, 198, 207, 207, 212, 219, 221, 221, 227, 230, 243, 243, 246, 246, 246, 250, 250, 254, 254, 257, 257, 258, 258, 270, 279, 287], "ζ = 1/2": [38, 38, 38, 38, 54, 54, 117, 117, 118, 118, 118, 118, 118, 118, 124, 124, 124, 124, 142, 142, 142, 142, 164, 164, 165, 165, 165, 165, 172, 172, 175, 175, 175, 175, 193, 193, 214, 214, 214, 214, 216, 216, 231, 231, 245, 245, 245, 245, 252, 252, 252, 252, 257, 257, 257, 257, 258, 258, 284, 284]}}, "density_of_states": {"bin_width_cm-1": 20, "percent_of_modes": [0, 0, 2, 4, 6, 10, 10, 12, 10, 6, 6, 10, 12, 9, 2]}, "mean_frequency_cm-1": 177, "mean_frequency_by_element_cm-1": {"Cr": 212, "Se": 153}, "debye_temperature_of_the_mean_frequency_K": 339, "widest_gap_cm-1": 0, "zero_point_energy_meV_per_atom": 32.9, "vibrational_free_energy_meV_per_atom": {"50 K": 33, "100 K": 29, "200 K": 12, "298 K": -16, "600 K": -144, "1000 K": -374}, "vibrational_entropy_J_per_K_mol_atoms": {"50 K": 2.6, "100 K": 9.8, "200 K": 22.7, "298 K": 31.7, "600 K": 48.6, "1000 K": 61.2}, "isochoric_heat_capacity_J_per_K_mol_atoms": {"50 K": 6.0, "100 K": 15.0, "200 K": 21.6, "298 K": 23.3, "600 K": 24.5, "1000 K": 24.8}, "isochoric_specific_heat_at_298_K_J_per_g_K": 0.342, "mean_on_site_force_constant_N_per_m": {"Cr": 149, "Se": 123}, "rms_displacement_along_one_axis_at_298_K_Å": {"Cr": 0.079, "Se": 0.083}, "rms_displacement_along_one_axis_at_0_K_Å": {"Cr": 0.043, "Se": 0.04}, "rms_displacement_by_axis_at_298_K_Å": {"Cr": {"c": 0.081, "perpendicular to c": 0.078}, "Se": {"c": 0.088, "perpendicular to c": 0.08}}}, "measured": ["Measured on Cr2Se3 (α): heat capacity 120.8 J/(mol K) (298.15 K).", "Measured on Cr2Se3 (γ): heat capacity 122.9 J/(mol K) (298.15 K).", "Measured on Cr2Se3 (γ): standard entropy 178 J/(mol K) (298.15 K, heat capacity below 60 K taken from α phase, magnetic transition subtracted, heat capacity calorimetry).", "Measured on Cr2Se3 (γ): standard entropy 178 J/(mol K) (298.15 K).", "Measured on Cr2Se3 (α): standard entropy 187.7 J/(mol K) (298.15 K, heat capacity calorimetry)."], "ground_state": {"method": "r²SCAN", "program": "dft", "energy_above_hull_meV_per_atom": 0, "magnetic_order": "ferromagnetic"}, "notes_on_the_results": {"notes": ["The zone's boundary is listed only where a wave doubles the cell. The softest mode there has 70% of its kinetic energy on Se and 30% on Cr, and moves the atoms mostly perpendicular to c.", "The spectrum has no gap wider than 6 cm⁻¹.", "It's calculated as a metal, without LO–TO splitting, so if the real crystal has a gap, the top of each band of modes may be too low.", "The forces are those of its calculated ferromagnetic order at 0 K.", "The remaining notes are on the crystal's structure and ground state.", "The gap depends on the magnetic order: on the k-points of the final runs in r²SCAN, an order with opposed spins at +14.6 meV per Cr has a gap of about 0.3 eV, where the given order has none.", "The ground state's bands, in r²SCAN, touch or overlap only slightly, and that functional can close a real gap."]}, "run_times": {"this_property": ["r²SCAN single point, 50 runs (spin-polarised): from 81 s (20 atoms, 192 k-points) to 17 min (40 atoms, 96 k-points) on 16 vCPUs, summing to 8.5 h.", "phonopy, phonon spectrum and thermal properties from given force constants (20 atoms): 3 s on 4 vCPUs (AMD EPYC).", "phonopy, phonon density of states from given force constants (20 atoms): 2 s on 4 vCPUs (AMD EPYC).", "phonopy, phonon dispersion from given force constants (20 atoms): 1 s on 4 vCPUs (AMD EPYC).", "Together these used 136 vCPU-hours."]}}